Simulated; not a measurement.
{"formula": "CuSb2S4", "space_group": "Fd-3m", "property": "plasma frequency and Fermi velocity", "method": {"name": "r²SCAN", "program": "The DFT code and BoltzTraP2 26.3.1", "known_error": "In our tests on 28 metals, its plasma frequencies missed the measured ones by 13% in the median and were mostly too high, most of all in the magnets Fe and FeSn, at 1.7 and 2.6 times the measured."}, "notes": ["BoltzTraP2 interpolated the bands from 165 irreducible k-points. The sums over the Fermi surface are at 300 K, without spin–orbit coupling. The plasma frequency is Drude's, unscreened. All electrons are taken to have one mean free path λ, which isn't calculated. Correlations that make electrons heavier are left out."], "values": {"plasma_frequency_eV": 1.8, "rms_fermi_velocity_1e5_m_per_s": 2.99, "resistivity_times_mean_free_path_1e-16_ohm_m2": 51.6}, "structure": {"origin_choice": 2, "cell": {"a": 10.76}, "sites": [["Cu", "8a", 0.125, 0.125, 0.125], ["Sb", "16d", 0.5, 0.5, 0.5], ["S", "32e", 0.2474, 0.2474, 0.2474]], "relaxed_in": "r²SCAN", "starting_structure": "a calculated one from the Alexandria database"}, "ground_state": {"method": "r²SCAN", "program": "dft", "energy_above_hull_meV_per_atom": 78, "magnetic_order": "none"}, "notes_on_the_results": {"notes": ["On their own k-mesh, these sums have 0.31 states per eV and atom at the Fermi level."]}, "run_times": {"this_property": ["r²SCAN single point with band energies, 2 runs (14 atoms, 5×5×5 k-mesh): 11 s (bands at 16 k-points) and 16 s (bands at 35 k-points) on 4 vCPUs (AMD EPYC).", "r²SCAN single point with band energies, 5 runs (14 atoms, 5×5×5 k-mesh): from 8 s (bands at 165 k-points) to 22 s (bands at 320 k-points) on 16 vCPUs (AMD EPYC), summing to 81 s.", "BoltzTraP2, band interpolation and Boltzmann transport, 4 runs (14 atoms, 4 bands): from 2 s (16 irreducible k-points) to 3 s (165 irreducible k-points) on 4 vCPUs (Intel Xeon), summing to 10 s.", "Together these used 24 vCPU-minutes."]}}